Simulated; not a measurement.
{"formula": "SiC", "space_group": "P3m1", "property": "surface energy and band edges", "of": {"face": "(1 0 -1 0)", "terminations": ["SiC (out of Si5C5), with Si3C3 (out of Si5C5) at 0.89 Å and Si4C4 at 1.78 Å beneath it as cut", "Si2C2 (out of Si5C5), with Si4C4 (out of Si5C5) at 0.89 Å and Si4C4 at 1.78 Å beneath it as cut"]}, "method": {"name": "r²SCAN on a slab, with HSE06 for the band edges that are marked so", "program": "dft", "known_error": "In our tests on ten faces, ionisation energies were on average 0.4 eV off in HSE06 and 0.8 in r²SCAN, and up to 1.1 and 1.7 too low (MgO), and seven faces' affinities 0.3 and 0.4 eV off on average, and up to 0.9 and 1.2; the surface energy is untested."}, "notes": ["The band edges given are the crystal's own.", "Broken Si–C bonds may be left dangling, and a face that rebonds can have a far lower energy and other band edges.", "The surface stress is rough: in our test on one face of a metal, it went from 0.8 to 1.9 N/m with the mesh and the thickness.", "The cut isn't flat, but goes round some atoms.", "The cut breaks 12.9 Si–C (1.88 to 1.89 Å) bonds per nm², for the two new faces together.", "The slab's two sides differ, so its energy and stress are their means, and any pair of numbers is in the order of the terminations.", "The slab is bare and stoichiometric. A learned potential (PET-OMat) chose its cut and starting positions, from which r²SCAN relaxed it, with its middle held. A reconstruction may have been missed.", "The remaining notes are on the crystal's structure and ground state.", "The gap in r²SCAN is typically 20 to 30% too narrow, by our tests."], "caution": "Some of these results are doubtful; see the notes after them.", "values": {"mean_surface_energy_J_per_m2": 3.76, "ionisation_energy_eV": [5.91, 5.92], "electron_affinity_eV": [3.74, 3.75], "ionisation_energy_hse06_eV": [6.22, 6.24], "electron_affinity_hse06_eV": [3.53, 3.55], "work_function_eV": [4.83, 4.84], "mean_tensile_surface_stress_averaged_over_directions_N_per_m": -0.9, "outer_atoms_move_out_from_slab_middle_A": [{"Si": -0.19, "C": -0.15}, {"Si": -0.19, "C": -0.15}]}, "measured": ["Measured on SiC (4H, P63mc): electron affinity 3.7 eV (approximate).", "Measured on SiC (4H, P63mc): electron affinity 3.2 eV.", "Measured on SiC (4H, P63mc): electron affinity 3.1 eV.", "Measured on SiC (6H, P63mc): electron affinity 3.9 eV.", "Measured on SiC (phase not stated): electron affinity 4 eV.", "Measured on SiC (4H, P63mc): electron affinity 3.17 eV.", "Measured on SiC (cubic, F-43m): ionisation energy 7 eV (photoemission threshold).", "Measured on SiC (phase not stated): ionisation energy 6.5 eV (approximate value).", "Measured on SiC (phase not stated): ionisation energy 6.46 eV (p-type; sum of electron affinity and band gap).", "Measured on SiC (hexagonal, P63mc): mean surface energy 3 J/m².", "Measured on SiC (phase not stated): mean surface energy 2.8 J/m² (ceramic).", "Measured on SiC (hexagonal (listed as wurtzite), P63mc): work function 4.4 eV.", "Measured on SiC (phase not stated): work function 3.5 eV (apparent (Richardson) work function, thermionic emission).", "Measured on SiC (phase not stated): work function 3.5 eV (thermionic emission).", "Measured on SiC (phase not stated): work function 3.5 eV (effective Richardson value, thermionic emission)."], "structure": {"cell": {"a": 3.079, "c": 35.243}, "sites": [["Si", "1a", 0, 0, 0], ["Si", "1a", 0, 0, 0.143], ["Si", "1a", 0, 0, 0.3572], ["Si", "1a", 0, 0, 0.5714], ["Si", "1a", 0, 0, 0.7143], ["Si", "1b", "1/3", "2/3", 0.0715], ["Si", "1b", "1/3", "2/3", 0.2857], ["Si", "1b", "1/3", "2/3", 0.4286], ["Si", "1b", "1/3", "2/3", 0.6429], ["Si", "1b", "1/3", "2/3", 0.8572], ["Si", "1c", "2/3", "1/3", 0.2143], ["Si", "1c", "2/3", "1/3", 0.5], ["Si", "1c", "2/3", "1/3", 0.7857], ["Si", "1c", "2/3", "1/3", 0.9286], ["C", "1a", 0, 0, 0.0536], ["C", "1a", 0, 0, 0.1965], ["C", "1a", 0, 0, 0.4109], ["C", "1a", 0, 0, 0.6249], ["C", "1a", 0, 0, 0.7679], ["C", "1b", "1/3", "2/3", 0.1252], ["C", "1b", "1/3", "2/3", 0.3392], ["C", "1b", "1/3", "2/3", 0.4822], ["C", "1b", "1/3", "2/3", 0.6966], ["C", "1b", "1/3", "2/3", 0.9109], ["C", "1c", "2/3", "1/3", 0.2679], ["C", "1c", "2/3", "1/3", 0.5536], ["C", "1c", "2/3", "1/3", 0.8392], ["C", "1c", "2/3", "1/3", 0.9822]], "relaxed_in": "r²SCAN", "starting_structure": "a measured one from the Crystallography Open Database", "slab": {"atoms": 168, "thickness_A": 16.0, "surface_cell": {"a": 3.08, "b": 35.24, "gamma": 90.0}}}, "ground_state": {"method": "r²SCAN", "program": "dft", "energy_above_hull_meV_per_atom": 0, "magnetic_order": "none"}, "notes_on_the_results": {"notes": ["The slab has no gap, because its faces have states of their own or charge passes between them. Moments or a larger reconstruction could open a gap and lower the energy.", "HSE06 was run on a mesh that is coarse for a slab with no gap, so its band edges are less sure."]}, "run_times": {"this_property": ["The learned potential PET-OMat, first guess at the structure, which DFT may not use (28 atoms): 10 s on 4 vCPUs (Intel Xeon).", "The learned potential PET-OMat, screening and relaxations of candidate slabs, 5 runs: from 57 s (at most 128 atoms, 1 face) to 4.8 min (at most 200 atoms, 6 faces) on 16 vCPUs, summing to 14 min.", "r²SCAN relaxation in a fixed cell, 3 runs (cell with vacuum): from 95 s (196 atoms, 4 k-points, 5 steps) to 4.3 min (308 atoms, 5 k-points, 4 steps) on 16 vCPUs (AMD EPYC), summing to 7.8 min.", "r²SCAN relaxation in a fixed cell (112 atoms, 24 k-points, cell with vacuum, 6 steps): 11 s on one H100 GPU.", "r²SCAN single point, 6 runs (cell with vacuum): from 16 s (56 atoms, 49 k-points) to 6.6 min (168 atoms, 36 k-points) on 16 vCPUs (AMD EPYC), summing to 18 min.", "r²SCAN single point, 5 runs: from 12 s (28 atoms, 49 k-points) to 5.8 min (28 atoms, 900 k-points) on 4 vCPUs (Intel Xeon), summing to 11 min.", "r²SCAN single point (28 atoms, 648 k-points): 3 s on one H100 GPU.", "r²SCAN single point with band energies (308 atoms, 6 k-points, bands at 14 k-points, cell with vacuum): 10 min on 16 vCPUs (AMD EPYC).", "r²SCAN single point with band energies (28 atoms, 49 k-points, bands at 1 k-point): 7 s on 4 vCPUs (Intel Xeon 6975P-C).", "HSE06 single point with band energies (28 atoms, 64 k-points, bands at 1 k-point): 41 s on 16 vCPUs (AMD EPYC).", "r²SCAN single point with band energies (28 atoms, 64 k-points, bands at 1 k-point): 15 s on 4 vCPUs (Intel Xeon).", "r²SCAN single point, 16 runs: from 8 s (56 atoms, 49 k-points, cell with vacuum) to 14 min (168 atoms, 36 k-points, cell with vacuum) on 16 vCPUs, summing to 59 min.", "r²SCAN single point (28 atoms, 70 k-points): 14 s on 4 vCPUs (AMD EPYC).", "HSE06 single point, 4 runs (cell with vacuum): from 4.3 min to 17 min (both of those: 112 atoms, 7 k-points) on 16 vCPUs, summing to 45 min.", "r²SCAN relaxation in a fixed cell, 7 runs (cell with vacuum): from 3.1 min (112 atoms, 6 k-points, 9 steps) to 9.7 min (112 atoms, 24 k-points, 6 steps) on 16 vCPUs, summing to 34 min.", "Together these used 51 vCPU-hours and 14 s of an H100.", "These runs were for 6 cuts of its faces together."]}}